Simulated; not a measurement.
{"material": "amorphous C₆₃Si₃₇ at 2.143 g/cm³", "nominal_atomic_percent": {"C": 63.0, "Si": 37.0}, "how_its_cells_were_made": "Learned potentials (NEPs) cooled 6 melts of about 100 atoms (starting temperature 3500 to 4100 K) at 7.7 to 31 K/ps, at the stated density. Of several coolings of each, the amorphous one of lowest energy was annealed by the learned potential PET-MAD. The amorphous ones were 6 from NEP89. VASP, in r²SCAN+rVV10 without spin, then relaxed each glass's atoms at 0 K. Springs hindered gas molecules from forming while it was hot. The density is an input. So fast a quench leaves far more dangling bonds than a real film has, and the composition may really crystallise or unmix.", "cell": "Number 2 of 6. One cell's values scatter about the glass's.", "atoms_in_the_cell": {"C": 63, "Si": 37}, "structure": {"method": "A learned potential's quench, last relaxed in r²SCAN+rVV10 by our DFT code.", "cubic_cell_side_angstrom": 11.164, "positions_angstrom": {"C": [[3.1, 7.22, 1.72], [8.19, 8.36, 10.65], [0.79, 7.93, 6.14], [0.95, 1.19, 2.44], [4.35, 1.64, 5.42], [2.46, 8.51, 10.05], [3.77, 0.29, 5.44], [9.43, 2.81, 2.89], [10.47, 6.2, 7.08], [10.73, 3.86, 9.32], [6.83, 1.75, 3.49], [9.71, 10.18, 10.24], [10.94, 6.95, 5.96], [1.11, 8.07, 9.91], [7.13, 1.09, 2.25], [2.04, 2.07, 8.84], [10.56, 6.52, 4.66], [5.39, 6.48, 8.87], [3.25, 3.47, 11.05], [0.74, 8.4, 3.75], [3.0, 9.63, 6.56], [5.13, 6.3, 6.15], [9.83, 5.22, 4.45], [0.46, 3.94, 1.22], [9.02, 4.75, 5.64], [11.11, 7.24, 3.59], [3.06, 2.61, 8.11], [4.58, 1.43, 10.52], [5.76, 0.52, 10.93], [6.48, 5.75, 10.98], [5.44, 5.39, 5.11], [2.1, 6.28, 1.47], [5.36, 5.88, 7.53], [5.77, 4.57, 7.64], [4.19, 1.08, 2.3], [10.45, 5.43, 9.39], [10.94, 6.43, 8.39], [3.23, 8.76, 8.87], [8.0, 3.74, 5.49], [10.6, 5.12, 1.43], [9.25, 2.02, 0.08], [2.83, 10.82, 4.56], [0.7, 7.51, 8.62], [4.71, 8.93, 8.89], [1.28, 8.72, 5.03], [3.98, 10.69, 6.61], [5.9, 5.42, 9.78], [5.86, 1.09, 7.37], [2.53, 8.84, 7.63], [4.98, 5.65, 3.75], [6.88, 1.27, 8.4], [1.32, 8.1, 7.46], [8.39, 9.8, 10.19], [2.31, 9.7, 5.31], [9.46, 5.19, 6.89], [9.31, 7.63, 10.98], [5.02, 11.0, 7.53], [5.49, 1.98, 6.32], [5.88, 4.11, 9.04], [5.39, 7.77, 9.4], [5.42, 10.08, 8.54], [2.04, 10.17, 1.44], [7.93, 2.86, 10.93]], "Si": [[5.62, 11.15, 1.6], [4.39, 2.5, 0.99], [6.26, 3.74, 6.06], [3.68, 6.75, 5.1], [2.81, 2.68, 6.24], [9.84, 0.45, 5.29], [0.29, 4.02, 4.7], [7.78, 4.67, 0.56], [6.56, 2.01, 0.62], [1.13, 0.54, 0.65], [4.5, 7.25, 2.88], [9.18, 4.64, 2.65], [0.39, 6.56, 1.96], [0.33, 2.08, 6.03], [9.66, 5.82, 11.04], [8.38, 2.32, 4.4], [0.19, 2.84, 2.75], [10.34, 0.77, 10.22], [6.81, 10.92, 9.53], [3.86, 4.21, 3.16], [6.48, 7.64, 10.93], [2.66, 1.67, 10.56], [2.3, 4.48, 1.13], [7.37, 2.91, 9.1], [10.76, 3.11, 10.98], [0.52, 9.35, 2.14], [4.36, 3.02, 9.48], [9.01, 1.34, 1.84], [4.97, 2.08, 3.7], [2.46, 4.67, 5.03], [0.22, 2.27, 8.43], [3.13, 8.83, 0.69], [9.11, 4.33, 8.45], [5.4, 8.87, 1.46], [10.61, 0.08, 3.02], [10.81, 8.71, 10.98], [2.57, 0.25, 2.81]]}}, "density": {"method": "It's an input.", "g_per_cm3": 2.14}, "pressure": {"method": "The static pressure at that density, in r²SCAN+rVV10 by our DFT code.", "known_error": "It was within 1.5 GPa of VASP's in 19 films. It depends on the quench, and isn't a prediction of a deposited film's stress.", "gpa": -2.8}, "thermal_conductivity": {"method": "Calculated by the harmonic theory of Allen and Feldman, in r²SCAN+rVV10 without spin, by our plane-wave PAW DFT code. That relaxed the cell's atoms again at its volume, to 0.003 eV/Å, and found its force constants by perturbation theory, at 500 eV and the k-point (¼, ¼, ¼). They were interpolated to 4×4×4 wavevectors. The long-ranged forces of the Born charges are left out in this cell, where the filled and empty levels at that k-point, which may be a defect's, lie within 0.5 eV, and the levels there are smeared by 0.05 eV. A mode's diffusivity sums its couplings to the others by the heat flux, and we gave that sum's delta function a Gaussian's standard deviation of 1.8 meV, which is four spacings of the lower half of the modes. The modes have Bose–Einstein statistics, and the structure is frozen at every temperature. Anharmonicity, the long free paths of sound waves, any electrons' heat and a film's interfaces are left out.", "known_error": "It failed its check, and can read far too low. For 17 films of silicon nitride, silicon and carbon at room temperature, it gave a median 0.7 of the measured value, and 0.4 to 1.0 for eight in ten. It told them apart no better than one constant does. Hydrogenated silicon came out at a third of the measured value, and a bulk diamond-like carbon at under a tenth. Three carbon films read 0.8 to 1.5 at room temperature, and 0.4 to 0.9 at 100 K.", "cautions": ["Some of these results are doubtful; see the notes after them."], "at_300_k_w_per_m_k": 0.893, "along_x_y_and_z_at_300_k_w_per_m_k": [0.844, 0.906, 0.929], "by_temperature_w_per_m_k": {"100 K": 0.384, "150 K": 0.588, "200 K": 0.73, "250 K": 0.826, "300 K": 0.893, "400 K": 0.975, "500 K": 1.02, "600 K": 1.05}, "notes_on_the_results": {"cautions": ["In this cell, halving or doubling the Gaussian changes the value at 100 K by 12%."]}}, "notes_on_the_results": {"remarks": ["The cells that count have small voids, as 2% of their volume lies over 2.5 Å from any atom."]}, "run_times": ["r²SCAN+rVV10 relaxation, perturbation theory and Allen–Feldman sums in our DFT code (100 atoms): 473 s on 16 vCPUs (AMD EPYC)."]}